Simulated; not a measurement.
{"formula": "K2NaYF6", "space_group": "Fm-3m", "property": "Bader charges", "method": {"name": "r²SCAN, with Bader's analysis of the density", "program": "our DFT code", "known_error": "In our tests on over 100 crystals, our DFT code's and VASP's mean charges of an element differed by 0.01 e in the median, and by about 0.3 e at most, in perchlorates, where our DFT code's match a calculation with all the electrons."}, "notes": ["A Bader charge is not an oxidation state: in a salt it's usually smaller, and in an alloy it also counts how the atoms share the space.", "Our own script averages the atoms' charges, and gives any maximum of the density on a bond between two like atoms of a non-metal or metalloid to those atoms.", "The remaining notes are on the crystal's structure and ground state.", "The gap of a halide in r²SCAN is typically 25 to 35% too narrow, by our tests."], "structure": {"cell": {"a": 8.727}, "sites": [["K", "8c", 0.25, 0.25, 0.25], ["Na", "4a", 0, 0, 0], ["Y", "4b", 0.5, 0.5, 0.5], ["F", "24e", 0.2536, 0, 0]], "relaxed_in": "r²SCAN", "starting_structure": "a calculated one from the Materials Project"}, "values": {"mean_charges_e": {"K": 0.91, "Na": 0.9, "Y": 2.34, "F": -0.84}, "mean_basin_volumes_Å3": {"K": 21.2, "Na": 7.3, "Y": 11.9, "F": 17.4}}, "ground_state": {"method": "r²SCAN", "program": "our DFT code", "energy_above_hull_meV_per_atom": 50, "magnetic_order": "none"}, "run_times": {"this_property": ["Our DFT code, r²SCAN single point with Bader charges (10 atoms, 6×6×6 k-mesh): 6 s on 4 vCPUs (AMD EPYC)."]}}